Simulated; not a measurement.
{"material": "amorphous Zr₃₆Si₃₅Hf₂₃Ti₆ oxide", "nominal_atomic_percent": {"Hf": 7.67, "O": 66.67, "Si": 11.67, "Ti": 2.0, "Zr": 12.0}, "how_its_cells_were_made": "The learned potential PET-MAD-S 1.6 cooled 6 melts of about 100 atoms (starting temperature 3900 to 4300 K) at 85 to 95 K/ps, with its pressure corrected to DFT's, to 45% of their starting temperature, and then to 300 K in a few ps. VASP, in r²SCAN+rVV10 without spin, then relaxed each glass's atoms and volume at 0 K. Springs kept the hot anions from pairing. So fast a quench leaves more disorder than a real glass has, and the composition may really crystallise or unmix.", "cell": "Number 4 of 6. One cell's values scatter about the glass's.", "atoms_in_the_cell": {"Hf": 8, "O": 68, "Si": 12, "Ti": 2, "Zr": 12}, "structure": {"method": "A learned potential's quench, last relaxed in r²SCAN+rVV10 by our DFT code.", "cubic_cell_side_angstrom": 10.968, "positions_angstrom": {"Hf": [[2.81, 4.51, 9.03], [6.37, 10.06, 4.91], [1.75, 3.96, 4.6], [1.41, 7.72, 10.42], [4.81, 4.43, 3.44], [1.41, 4.38, 1.25], [10.79, 8.2, 6.82], [2.44, 9.41, 4.45]], "O": [[4.63, 1.28, 2.0], [3.65, 7.61, 4.32], [3.68, 2.99, 4.2], [1.2, 6.56, 1.51], [1.3, 2.84, 0.01], [7.48, 4.13, 8.91], [9.69, 10.74, 10.54], [6.35, 3.39, 3.94], [2.46, 5.56, 5.61], [0.7, 1.01, 9.11], [0.54, 0.37, 1.5], [6.03, 3.04, 6.61], [1.23, 7.98, 3.67], [5.53, 8.36, 1.88], [3.42, 4.45, 0.11], [4.43, 4.99, 8.06], [0.28, 8.9, 0.54], [5.48, 1.64, 10.53], [8.16, 10.72, 4.83], [2.2, 2.3, 5.91], [1.34, 5.6, 10.12], [10.0, 3.5, 8.61], [9.25, 7.35, 1.77], [2.05, 0.47, 3.76], [4.36, 10.18, 4.17], [0.19, 5.0, 3.71], [1.7, 8.83, 6.3], [2.38, 9.07, 9.26], [9.9, 7.81, 4.97], [8.96, 3.17, 2.67], [6.66, 10.35, 2.84], [5.62, 1.1, 5.09], [10.93, 3.52, 5.67], [8.16, 2.22, 5.05], [10.46, 1.07, 6.9], [0.54, 7.42, 8.55], [7.95, 5.18, 1.07], [5.74, 9.34, 6.67], [3.34, 7.47, 0.26], [5.22, 8.26, 8.85], [7.96, 4.87, 5.95], [3.09, 10.87, 6.17], [4.8, 5.89, 1.94], [9.2, 10.07, 2.06], [7.24, 1.56, 1.67], [8.8, 5.86, 3.91], [9.7, 6.43, 7.0], [4.97, 10.05, 0.0], [2.97, 0.73, 10.67], [6.82, 6.87, 7.03], [5.59, 5.84, 10.43], [4.39, 0.08, 8.55], [2.9, 9.23, 2.32], [8.24, 1.53, 8.74], [2.61, 2.54, 8.78], [2.73, 4.99, 2.92], [7.22, 8.09, 4.33], [8.78, 2.96, 10.9], [7.39, 7.72, 0.31], [4.13, 7.42, 6.82], [1.25, 4.57, 7.79], [9.45, 6.35, 10.14], [10.42, 1.15, 3.69], [10.44, 4.63, 1.14], [5.03, 5.55, 5.11], [1.31, 2.77, 2.73], [5.56, 3.64, 1.32], [9.59, 9.42, 7.64]], "Si": [[5.65, 7.9, 7.35], [0.83, 1.21, 2.87], [8.56, 6.57, 0.47], [10.41, 10.24, 0.9], [8.57, 3.0, 9.29], [5.81, 1.99, 1.14], [1.86, 1.7, 10.01], [6.55, 2.44, 5.23], [9.0, 3.91, 1.22], [3.76, 6.49, 5.5], [4.89, 4.95, 0.58], [4.48, 0.41, 10.11]], "Ti": [[3.47, 1.24, 4.99], [8.35, 6.72, 5.46]], "Zr": [[3.4, 9.52, 7.72], [5.32, 7.84, 10.83], [2.95, 7.16, 2.32], [7.55, 8.59, 2.36], [10.6, 5.54, 8.65], [10.66, 6.82, 3.19], [6.34, 4.76, 7.44], [8.49, 0.89, 3.21], [0.7, 2.47, 7.36], [4.61, 10.25, 2.1], [9.73, 0.21, 8.57], [9.28, 3.92, 4.6]]}}, "density": {"method": "The volume that VASP's r²SCAN+rVV10 gave after the learned potential's quench.", "known_error": "It was 4% from the measured density (root mean square) in 45 oxide glasses and dense films.", "g_per_cm3": 5.09}, "thermal_conductivity": {"method": "Calculated by the harmonic theory of Allen and Feldman, in r²SCAN+rVV10 without spin, by our plane-wave PAW DFT code. That relaxed the cell's atoms again at its volume, to 0.003 eV/Å, and found its force constants by perturbation theory, at 500 eV and Γ. They were interpolated to 4×4×4 wavevectors, with the long-ranged forces of the Born charges. A mode's diffusivity sums its couplings to the others by the heat flux, and we gave that sum's delta function a Gaussian's standard deviation of 1.2 meV, which is four spacings of the lower half of the modes. The modes have Bose–Einstein statistics, and the structure is frozen at every temperature. Anharmonicity, the long free paths of sound waves, any electrons' heat and a film's interfaces are left out.", "known_error": "It usually reads low, and it failed its check on films. For about 55 bulk oxide glasses at room temperature, it gave a median 0.8 of the measured value, and 0.65 to 1.1 for eight in ten. About a quarter of those were measured as diffusivities, which we multiplied by our own heat capacities. For 19 oxide and nitride films the median was 0.8 too, but that range was 0.5 to 1.6, and it predicted the changes between one laboratory's films no better than assuming none. In–Zn and In–Ga–Zn oxides read 0.45 to 0.75, and no oxide of Hf or Zr could be checked. Other temperatures are nearly unchecked, and the cold values can be much lower still, as Si₃N₄'s was at 100 K.", "at_300_k_w_per_m_k": 0.724, "along_x_y_and_z_at_300_k_w_per_m_k": [0.688, 0.748, 0.737], "by_temperature_w_per_m_k": {"100 K": 0.356, "150 K": 0.494, "200 K": 0.596, "250 K": 0.67, "300 K": 0.724, "400 K": 0.797, "500 K": 0.84, "600 K": 0.867}}, "dielectric_response": {"method": "Perturbation theory in r²SCAN+rVV10 by our DFT code, on a shifted 2×2×2 mesh, with the ions' part from the harmonic modes at Γ. One soft mode can dominate that part in a cell.", "known_error": "These weren't themselves checked against measurements. In 356 oxide cells both constants were a median 2% above those of a method in VASP, whose static constant erred by about 25% against measured oxides. That one was 1.6 to 1.8 times too high for five of nine films with much La or Zr, and only 0.4 to 0.6 of the four highest measured constants, those of Nb₂O₅, SrTa₂O₆, LaLuO₃ and a bismuth borate.", "electronic_dielectric_constant": 3.65, "static_dielectric_constant": 13.5, "mean_born_charges_e": {"Hf": 4.67, "O": -2.18, "Si": 3.59, "Ti": 4.82, "Zr": 4.85}}, "run_times": ["r²SCAN+rVV10 relaxation, perturbation theory with a field and Allen–Feldman sums in our DFT code (102 atoms): 538 s on 16 vCPUs (AMD EPYC)."]}